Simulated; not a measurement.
{"formula": "LiDyP4O12", "space_group": "C2/c", "property": "lattice thermal conductivity", "of": {"temperature_K": 600}, "method": {"name": "the phonons' Boltzmann equation with three-phonon, four-phonon and isotope scattering, and wave-like tunnelling between branches, on forces from r²SCAN", "program": "Our DFT code, phono3py 4.13 and FourPhonon 1.3, with our own scripts for the force constants", "known_error": "In our test of r²SCAN near 300 K on 44 crystals that are bonded in three dimensions, it lay typically 13% above single crystals' measured values and 50% above polycrystals', and one in ten was off by a factor of 2."}, "notes": ["The conductivity is a mean over directions, for the perfect lattice as it is at 0 K, whether or not that survives to this temperature.", "The force constants were fitted to the forces in 70 randomly displaced supercells, with Born charges found by perturbation theory in our DFT code with r²SCAN.", "The strongest bonds set the cubic forces' share, which says little of a loosely held atom.", "The carriers' medians are weighted by the heat that each mode carries, and that of the free path needn't be the product of the other two. These medians follow whichever modes still carry the heat, so more scattering can raise them.", "Branches are counted from the lowest at each wavevector.", "The phonons' mesh has 150 wavevectors, and a listed mode's share of the heat is that of all its equivalent wavevectors together. The modes nearest Γ also stand for the longer waves that the mesh misses, so their shares, and those of the lowest frequencies, depend on the mesh. The four-phonon rates are sampled at random, so the lifetime and share of a mode that is scattered mostly that way can be far off.", "Tunnelling between branches is in the conductivity, and is left out of the shares of the heat and of the medians.", "The 4f levels of Dy, which scatter phonons and hold heat in a real crystal, are left out.", "An element's sites are numbered in the order in which the structure lists them.", "Wavevectors q are in the reciprocal axes of the conventional cell.", "Our tests of these vibrations against measurement had no crystal with a partly filled 4f shell in the core.", "The remaining notes are on the crystal's structure and ground state.", "Dy is calculated as trivalent, with its 4f electrons held in the core, so their moment and levels are left out. Its PAW file is pslibrary's, regenerated with an added f projector that was set by agreement with VASP.", "The gap in r²SCAN is usually too narrow, but the 4f levels that are left out, above all Pr's and Tb's, can really lie inside a wide gap, and make the real one narrower still."], "values": {"conductivity_W_per_m_K": 1.8, "conductivity_by_axis_W_per_m_K": {"a": 1.9, "b": 1.8, "c": 1.6}, "principal_conductivities_W_per_m_K": [1.6, 1.8, 1.9], "isotopically_pure_conductivity_W_per_m_K": 1.8, "conductivity_in_100_nm_grains_W_per_m_K": 1.6, "conductivity_by_axis_within_one_100_nm_grain_W_per_m_K": {"a": 1.6, "b": 1.7, "c": 1.4}, "frequency_below_which_heat_is_carried_in_100_nm_grains_cm-1": {"50%": 62, "90%": 702}, "percent_of_heat_by_the_lowest_three_branches_in_100_nm_grains": 62, "lattice_thermal_diffusivity_mm2_per_s": 0.62, "isochoric_heat_capacity_MJ_per_m3_K": 2.86, "heat_carriers": {"median_free_path_nm": 9.8, "median_speed_km_per_s": 3.0, "median_lifetime_ps": 3.1, "percent_of_heat_capacity_that_carries_half_the_heat": 0.6}, "frequency_below_which_heat_is_carried_cm-1": {"50%": 57, "90%": 535}, "percent_of_heat_by_frequency_cm-1": {"0 to 200": 83, "200 to 400": 3, "400 to 600": 4, "600 to 800": 1, "800 to 1000": 2, "1000 to 1200": 3, "over 1200": 2}, "percent_of_heat_by_branch": {"1": 20, "2": 28, "3": 20, "4": 3, "5": 2, "6": 1, "7 to 108": 26}, "modes_that_carry_the_most_heat": [{"branch": 2, "at": "q = (2/5, 0, −1/5)", "equivalent_wavevectors": 2, "frequency_cm-1": 28, "speed_km_per_s": 3.1, "lifetime_ps": 32, "percent_of_heat": 5.5}, {"branch": 3, "at": "q = (1/15, 0, −1/5)", "equivalent_wavevectors": 2, "frequency_cm-1": 41, "speed_km_per_s": 5.0, "lifetime_ps": 9.6, "percent_of_heat": 4.0}, {"branch": 3, "at": "q = (1/3, 0, 0)", "equivalent_wavevectors": 2, "frequency_cm-1": 50, "speed_km_per_s": 5.5, "lifetime_ps": 6.6, "percent_of_heat": 3.5}, {"branch": 2, "at": "q = (1/15, 0, −1/5)", "equivalent_wavevectors": 2, "frequency_cm-1": 24, "speed_km_per_s": 3.1, "lifetime_ps": 21, "percent_of_heat": 3.5}, {"branch": 3, "at": "q = (2/5, 0, −1/5)", "equivalent_wavevectors": 2, "frequency_cm-1": 47, "speed_km_per_s": 5.2, "lifetime_ps": 5.9, "percent_of_heat": 2.8}, {"branch": 2, "at": "q = (2/5, 1/5, −1/5)", "equivalent_wavevectors": 4, "frequency_cm-1": 49, "speed_km_per_s": 3.9, "lifetime_ps": 5.0, "percent_of_heat": 2.5}, {"branch": 3, "at": "q = (0, 1/5, 0)", "equivalent_wavevectors": 2, "frequency_cm-1": 57, "speed_km_per_s": 5.5, "lifetime_ps": 3.1, "percent_of_heat": 2.1}, {"branch": 2, "at": "q = (1/15, 1/5, −1/5)", "equivalent_wavevectors": 4, "frequency_cm-1": 40, "speed_km_per_s": 3.0, "lifetime_ps": 6.2, "percent_of_heat": 2.0}], "heat_capacity_weighted_anharmonic_linewidth_percent_of_frequency": 3.8, "cubic_forces_at_classical_thermal_displacements_percent_of_harmonic": 18, "four_phonon_percent_of_heat_carrying_phonons_scattering": 23, "tunnelling_percent_of_conductivity": 32}, "structure": {"cell": {"a": 16.247, "b": 7.015, "c": 9.567, "beta": 126.1}, "sites": [["Li", "4e", 0, 0.207, 0.25], ["Dy", "4e", 0, 0.7037, 0.25], ["P", "8f", 0.1372, 0.052, 0.1595], ["P", "8f", 0.1459, 0.3504, 0.597], ["O", "8f", 0.0647, 0.0028, 0.2025], ["O", "8f", 0.0698, 0.4167, 0.416], ["O", "8f", 0.1128, 0.2165, 0.0428], ["O", "8f", 0.128, 0.3842, 0.7303], ["O", "8f", 0.1563, 0.1257, 0.579], ["O", "8f", 0.2451, 0.0778, 0.3423]], "relaxed_in": "r²SCAN", "starting_structure": "a measured one from the Crystallography Open Database"}, "ground_state": {"method": "r²SCAN", "program": "our DFT code", "energy_above_hull_meV_per_atom": 0, "magnetic_order_without_4f_moments": "none"}, "notes_on_the_results": {"notes": ["The direction of the lowest principal value lies 5° from c.", "The conductivity would be 25% higher without four-phonon scattering, and unchanged in the relaxation-time approximation.", "Our own correction for the longest sound waves, which phono3py's mesh samples poorly, gives 12% of the conductivity.", "The grains' walls are taken to scatter every phonon. The conductivity in grains includes 0.57 W/(m K) of tunnelling, which was calculated again with the walls' scattering added to the modes' widths. The values by axis within one grain include tunnelling.", "Tunnelling isn't calculated again for the mean values without four-phonon scattering and with one isotope of each element, but is held at 0.57 W/(m K).", "By the fitted force constants, the lowest optical mode at Γ is 71 cm⁻¹, with 63% of its kinetic energy on Dy, 25% on O and 11% on P; and the lowest mode of the waves that double the cell, at q = (1, 0, 1/2), is 51 cm⁻¹, moving the atoms mostly along b, with 40% of its kinetic energy on O, 33% on Dy and 25% on P (13% on P2 and 12% on P1). A mode can be low because its atoms are heavy, so these shares needn't show which atom is held most loosely.", "A separate calculation of its harmonic spectrum, by frozen waves, found no imaginary mode at its own wavevectors."]}, "run_times": {"this_property": ["Drawing of randomly displaced supercells: 5 s on 4 vCPUs (AMD EPYC).", "Our DFT code, r²SCAN single point, 74 runs: from 7 s (108 atoms, 2 k-points) to 39 s (180 atoms, 4 k-points) on 16 vCPUs, summing to 23 min.", "Our DFT code, r²SCAN DFPT permittivity and Born charges with their ground state (36 atoms, 24 k-points): 3.3 min on 16 vCPUs (AMD EPYC).", "phono3py and FourPhonon, phonon Boltzmann transport with three-phonon scattering and randomly sampled four-phonon processes, after a fit of force constants to given forces (36 atoms, 150 three-phonon q-points): 15 min on 16 vCPUs (AMD EPYC).", "Together these used 11 vCPU-hours."]}}